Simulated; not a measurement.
{"formula": "Ba3MnSb2O9", "space_group": "C2/c", "property": "band gap", "method": {"name": "HSE06, without phonons or spin–orbit coupling, but for the values that name the coupling", "program": "dft", "known_error": "In our tests on eight chalcogenides of divalent manganese, HSE06 missed the measured gap by 0.3 eV on average, and was about 1 eV too narrow in the one oxide."}, "notes": ["Whether the gap is direct is judged in the zone of the magnetic cell, which is twice as large as the crystal's primitive cell and folds its bands.", "Excitations within a partly filled d shell can absorb light far below this gap.", "That is with the moments along c, and is only an estimate, since a magnet's band edges may be other states in the two methods.", "The remaining notes are on the crystal's structure and ground state.", "r²SCAN+U can choose the wrong magnetic order, or give one to a crystal that really has none."], "caution": "The crystal's structure or ground state is in some doubt; see the notes after the results.", "structure": {"cell": {"a": 5.917, "b": 10.242, "c": 14.63, "beta": 90.76}, "sites": [["Ba", "4e", 0, 0.0014, 0.25], ["Ba", "8f", 0.0052, 0.333, 0.5889], ["Mn", "4a", 0, 0, 0], ["Sb", "8f", 0.0087, 0.3337, 0.1526], ["O", "4e", 0, 0.4813, 0.25], ["O", "8f", 0.0188, 0.171, 0.0858], ["O", "8f", 0.2245, 0.4144, 0.4219], ["O", "8f", 0.2209, 0.2602, 0.2555], ["O", "8f", 0.2382, 0.0855, 0.9076]], "relaxed_in": "r²SCAN+U (U = 1.7 eV on Mn)", "starting_structure": "a calculated one from the Materials Project"}, "values": {"band_gap_eV": 3.06, "gap_type": "direct", "least_direct_gap_eV": 3.06, "band_gap_with_spin_orbit_eV": 3.07, "sizes_of_the_largest_moments_within_atomic_spheres_μB": {"Mn": 4.23}}, "measured": ["Measured: ordered moment 4.08 μB (for Mn, 2.3 K, powder neutron diffraction)."], "ground_state": {"method": "r²SCAN+U", "program": "dft", "energy_above_hull_meV_per_atom": 0, "band_gap_eV": 2.27, "band_gap_with_spin_orbit_eV": 2.27, "magnetic_order": "antiferromagnetic"}, "notes_on_the_results": {"notes": ["The gap with spin–orbit coupling is HSE06's, plus the 0.01 eV that the coupling adds to the gap in r²SCAN+U on this structure.", "The remaining notes are on the crystal's structure and ground state.", "A non-collinear magnetic order, of which none was calculated, is likely to be lower."]}, "run_times": {"this_property": ["HSE06 single point with band energies (60 atoms, 6 k-points, bands at 1 k-point, spin-polarised): 52 s on 32 vCPUs (AMD EPYC)."]}}